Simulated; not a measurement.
{"formula": "Sc2WFe5B2", "space_group": "P4/mbm", "property": "relaxed structure and formation energy", "method": {"name": "r²SCAN", "program": "dft", "known_error": "On magnetic metals in our tests, it missed measured formation enthalpies by 0.08 eV per atom and volumes by 2% on average. Its competing phases and elements may have used any of our builds. Put on one zero, their energies agreed within 0.13 meV per atom in nine of ten, but about one magnetic run in fifty ended in another state."}, "notes": ["A learned potential took the relaxation's first steps, and DFT finished it. No distortion of lower symmetry was looked for, except any that an order of spins or orbitals brings, so the crystal may be unstable against one.", "The values with spin–orbit coupling rest on a further run, with no atom moved and the spins started along c. All the others leave it out.", "The hull is built from a list of measured and predicted phases of these elements, in the same method. Most of those were relaxed by a learned potential and then loosely by DFT, which in a few left the potential's cell as it was.", "In our tests the cohesive energies of 22 transition metals missed by 0.4 eV per atom on average, and a compound carries its elements' errors in proportion.", "The states at the Fermi level are averaged over about 0.1 eV.", "A label such as Fe1 counts that element's sites, in the structure's order.", "Our list of phases has no other structure of this formula, so none was compared.", "r²SCAN puts the magnetic metals Cr, Fe and Co too low in energy beside many of their compounds, so one that has been made can seem unstable, most of all where that element is among its competing phases. In our tests, the formation energies of CoSb, Co₂P, Zr₂Co, HfCo₂, FeGe, FeSi and Cr₃Si lay about 0.1 to 0.2 eV per atom above measured ones, but those of Pt's alloys with Cr or Fe (CrPt₃, FePt, FePt₃ and Fe₃Pt) lay about as far below.", "r²SCAN can give a metal moments that are too large, or that the real one lacks, and can choose the wrong order."], "structure": {"cell": {"a": 9.086, "c": 2.961}, "sites": [["Sc", "4g", 0.1751, 0.6751, 0], ["W", "2a", 0, 0, 0], ["Fe", "2c", 0, 0.5, 0.5], ["Fe", "8j", 0.0656, 0.2211, 0.5], ["B", "4g", 0.3815, 0.8815, 0]], "relaxed_in": "r²SCAN", "before_relaxation": {"source": "a calculated one from the Alexandria database", "space_group": "P4/mbm", "cell": {"a": 8.91, "c": 2.919}, "sites": [["Sc", "4g", 0.1755, 0.6755, 0], ["W", "2a", 0, 0, 0], ["Fe", "2c", 0, 0.5, 0.5], ["Fe", "8j", 0.0683, 0.22, 0.5], ["B", "4g", 0.3815, 0.8815, 0]]}}, "values": {"formation_energy_eV_per_atom": -0.126, "energy_above_hull_meV_per_atom": 198, "cohesive_energy_eV_per_atom": 5.3, "band_gap_eV": 0.0, "states_at_fermi_level_per_eV_per_atom": 0.81, "unenhanced_sommerfeld_coefficient_mJ_per_K2_per_mol_of_atoms": 1.91, "density_g_per_cm3": 7.8, "volume_Å3_per_atom": 12.23, "magnetic_order": "antiferromagnetic", "kind_of_order_is_decided_in_this_method": true, "net_moment_μB_per_formula_unit": 0.0, "formation_energy_with_spin_orbit_eV_per_atom": -0.125, "band_gap_with_spin_orbit_eV": 0.0, "states_at_fermi_level_with_spin_orbit_per_eV_per_atom": 0.8, "dimensions_of_bonding": 3, "is_polar": false, "nearest_neighbours_Å": {"Fe–B": 2.12, "W–Fe": 2.57, "Sc–B": 2.65}, "neighbours": {"Sc": "3 B (1 at 2.65 and 2 at 2.72 Å), 10 Fe (2 at 2.69, 4 at 2.80 and 4 at 2.81 Å), 2 Sc at 2.96 Å and 2 W at 3.35 Å", "W": "8 Fe at 2.57 Å, 2 W at 2.96 Å and 4 Sc at 3.35 Å", "Fe1": "4 B at 2.12 Å, 4 Fe at 2.60 Å and 4 Sc at 2.69 Å", "Fe2": "2 B at 2.13 Å (88° apart), 2 W at 2.57 Å, 2 Fe at 2.60 and 2.74 Å and 4 Sc (2 at 2.80 and 2 at 2.81 Å)", "B": "6 Fe (2 at 2.12 and 4 at 2.13 Å) and 3 Sc (1 at 2.65 and 2 at 2.72 Å)"}, "lowest_mixture_of_other_formulas": [{"formula": "Sc6Fe23", "space_group": "Fm-3m", "share_of_atoms": 0.615, "formation_energy_eV_per_atom": -0.105, "structure_is_by_analogy": true}, {"formula": "Sc2WB6", "space_group": "R-3m", "share_of_atoms": 0.3, "formation_energy_eV_per_atom": -0.853, "structure_is_from": "our own calculations"}, {"formula": "W", "share_of_atoms": 0.067}, {"formula": "ScFe2", "space_group": "Fd-3m", "share_of_atoms": 0.018, "formation_energy_eV_per_atom": -0.164, "structure_is_from": "the Materials Project"}], "energy_above_that_mixture_meV_per_atom": 198}, "notes_on_the_results": {"notes": ["The formation energy is relative to hcp Sc (ferromagnetic in r²SCAN, unlike the real metal; the moments lower that metal by about 40 meV per Sc atom), bcc W, ferromagnetic bcc Fe and α-rhombohedral B."]}, "run_times": {"relaxation_and_ground_state": ["The learned potential PET-OMat, first guess at the structure, which DFT may not use (20 atoms): 11 s on 4 vCPUs (Intel Xeon).", "r²SCAN single point, 3 runs (20 atoms): from 30 s (224 k-points, light settings) to 76 s (40 k-points, spin-polarised) on 4 vCPUs (Intel Xeon), summing to 2.3 min.", "r²SCAN single point, 96 runs (spin-polarised): from 7 s (20 atoms, 256 k-points, light settings) to 2.3 min (20 atoms, 224 k-points, light settings) on 16 vCPUs, summing to 83 min.", "r²SCAN relaxation, 7 runs: from 17 s (20 atoms, 144 k-points, spin-polarised, 6 steps) to 89 s (40 atoms, 72 k-points, spin-polarised, 13 steps) on 16 vCPUs, summing to 5.7 min.", "r²SCAN single point, 4 runs (20 atoms, spin-polarised, light settings): from 19 s (162 k-points) to 55 s (180 k-points) on 16 vCPUs, summing to 2.6 min.", "r²SCAN single point with band energies (40 atoms, 180 k-points, bands at 72 k-points, spin-polarised): 74 s on 16 vCPUs (AMD EPYC).", "r²SCAN single point with density of states (40 atoms, 54 k-points, 432-point k-mesh for the density of states, spin-polarised): 41 s on 16 vCPUs (AMD EPYC).", "r²SCAN+SOC single point with density of states (40 atoms, 54 k-points, 432-point k-mesh for the density of states): 2.0 min on 16 vCPUs (AMD EPYC).", "Together these used 26 vCPU-hours."]}}